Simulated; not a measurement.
{"formula": "Ag2SnGeS4", "space_group": "Pmn2_1", "property": "point defect", "of": {"defect": "Sn on Ge's site"}, "method": {"name": "r²SCAN supercell at one k-point, searched from several starting structures in PBEsol, corrected for its size, and set against HSE06's band edges", "program": "VASP 6.6.1, with our DFT code for the band edges and the permittivity, and pydefect 0.10.1 for the correction"}, "notes": ["Charges from +2 to −2 were calculated, in a supercell of 64 atoms whose images lie 12.5 Å apart. There, at one mean-value k-point, away from Γ, VASP relaxed 19 defect structures with PBEsol, and then, with r²SCAN, the best at each charge that the defect held. A relaxation stops, often at its first step in the second functional, once it is predicted to gain under 4 meV more in the first or 8 meV in the second, and that gain is counted. One that runs out of steps may have up to 50 meV left. The size correction (after Kumagai and Oba) uses a static permittivity of 10 to 25 by axis.", "An electron that might trap itself beside it wasn't sought. Only the nearest neighbours are listed, so longer bonds may be left out.", "The remaining notes are on the crystal's structure and ground state.", "r²SCAN puts Cu's and Ag's filled d levels too high, so such a compound's gap is typically 0.6 to 1.1 eV too narrow, and can close."], "caution": "Some of these results are doubtful; see the notes after them.", "values": {"host_band_gap_eV": 2.19, "stable_charges": [0, -2], "transition_levels": [{"charges": "0/-2", "above_valence_band_eV": 1.83, "below_conduction_band_eV": 0.36}], "formation_energy_with_fermi_level_at_valence_band_top_eV": {"0": 0.26, "-1": 2.36, "-2": 3.93}, "formation_energy_with_fermi_level_in_mid_gap_eV": 0.26, "growth_for_these_energies": {"favours_the_defect": "most", "chemical_potentials_from_elements_at_0_K_eV": {"Sn": -0.47, "Ge": -0.28}, "in_equilibrium_with": ["the phases into which the crystal would decompose, in its place", "solid SnS from the Materials Project", "solid Ag₂GeS₃ from our own calculations", "solid Sn₂S₃ from the Materials Project", "solid Ag₈GeS₆ from the Materials Project"]}, "opposite_growth": {"chemical_potentials_from_elements_at_0_K_eV": {"Sn": -0.42, "Ge": -0.15}, "in_equilibrium_with": ["the phases into which the crystal would decompose, in its place", "elemental Ag", "solid SnS from the Materials Project", "solid SnGeS₃ from the Materials Project", "solid Ag₂GeS₃ from our own calculations"], "adds_to_formation_energy_eV": 0.08}, "capture_of_a_carrier": {"charge_before": -2, "captures": "hole", "zero_phonon_line_eV": 1.57, "relaxation_energy_eV": 0.73, "mean_phonon_energy_meV": 14, "huang_rhys_factor": 52.4, "classical_barrier_to_nonradiative_capture_eV": 0.24, "emission_peak_if_radiative_eV": 0.84, "emission_width_at_300_K_eV": 0.46}}, "structure": {"cell": {"a": 9.177, "b": 6.549, "c": 6.229}, "sites": [["Ag", "4b", 0.2464, 0.2007, 0], ["Sn", "2a", 0, 0.7357, 0.0324], ["Ge", "2a", 0, 0.3385, 0.4964], ["S", "2a", 0, 0.347, 0.1324], ["S", "2a", 0, 0.663, 0.6123], ["S", "4b", 0.2037, 0.1863, 0.5945]], "relaxed_in": "r²SCAN", "starting_structure": "a calculated one from the Alexandria database"}, "ground_state": {"method": "r²SCAN", "program": "our DFT code", "energy_above_hull_meV_per_atom": 11, "magnetic_order": "none"}, "notes_on_the_results": {"notes": ["Aligned by the mean electrostatic potential, HSE06's valence-band top lies 0.27 eV below r²SCAN's, and its conduction-band bottom 0.15 eV above r²SCAN's, whose gap is 1.77 eV with the supercell's settings. These values leave out spin–orbit coupling, which narrows the ground state's gap by 0.02 eV. Unless it is said below, a deep level stays put while those edges move, so its depth changes by that edge's shift.", "The level (0/−2) takes more than one electron at once (negative U), and there the charge −1 lies 0.26 eV higher.", "At a charge of 0, it has 4 S at 2.37 to 2.44 Å, where Ge had 4 S at 2.21 to 2.27 Å. At a charge of −2, it has 3 S at 2.54 Å, where Ge had 4 S at 2.21 to 2.27 Å (of which 1 S is now 3.10 Å away), and lies 0.5 Å off the site, and one S atom has moved 1.2 Å away from the defect's site.", "These energies put the crystal 11 meV per atom above its competing phases of other formulas, which is within the functional's error, so it is taken as level with them, which narrows the chemical potentials' range or fixes them.", "At a charge of −2 the defect can capture a hole from the valence-band top, which frees 1.57 eV. The atoms then move, by 10.4 amu^½ Å in mass-weighted distance, and give 0.73 eV to phonons, so the emission peaks at 0.84 eV. Of that relaxation, 0.07 eV is the correction for the cell's size, mostly for the ions' polarisation beyond it. The motion and its forces are only those within the cell. By the forces that set off that motion, the phonons' mean energy is 14 meV, and so the Huang–Rhys factor is 52. That makes the band 0.24 eV wide at half its height in the cold, and 0.46 eV at 300 K. The two states' parabolas cross 0.24 eV up, which is the classical barrier to capture without light. Any error in HSE06's gap passes into these energies. This capture is at the level (−1/−2), 1.57 eV above the valence-band top and 0.62 eV below the conduction-band bottom. That isn't among the levels above, since the state at a charge of −1 misses being stable by 0.26 eV where it comes nearest. In that state, with one unpaired electron and 73% of the atoms' spin on one Sn and four S, it has 4 S at 2.49 to 2.57 Å, where Ge had 4 S at 2.21 to 2.27 Å. Stiff modes rule the phonons' mean energy, so the Huang–Rhys factor is a lower bound. In our tests in GaN, this method's emission peaks were 0.15 to 0.9 eV too low.", "With the Fermi level at the valence-band top, the formation energy is 1.45 eV at a charge of +2. By these runs that charge is never stable, and in a larger cell the defect may not keep it.", "With the Fermi level less than 0.23 eV below the conduction-band bottom its energy is below zero, so it would form until it had pushed the Fermi level back."], "on_the_method": {"known_error": "This sort of defect wasn't checked systematically, but donors' levels deeper than 0.1 eV were 0.4 eV from measured ones on average, and anion vacancies' 0.6 eV; formation energies were 0.5 eV off for Schottky and Frenkel pairs, nearly all in halides, and a like calculation of neutral oxygen vacancies was 0.8 eV off."}}, "run_times": {"this_property": ["Our DFT code, r²SCAN single point (16 atoms, 24 k-points): 12 s on 4 vCPUs (AMD EPYC).", "Our DFT code, HSE06 single point with band energies (16 atoms, 24 k-points, bands at 9 k-points): 3.4 min on 16 vCPUs (AMD EPYC).", "Our DFT code, r²SCAN single point with band energies (16 atoms, 64 k-points, bands at 4 k-points): 21 s on 4 vCPUs (Intel Xeon).", "Our DFT code, r²SCAN DFPT Γ-point phonons, permittivity and Born charges with their ground state (16 atoms, 36 k-points, 567-point k-mesh for the density and further k-points of its own for the field's response): 5.6 min on 16 vCPUs (AMD EPYC).", "pydefect, finite-size charge corrections, 20 runs: 2 to 3 s each on 4 vCPUs (AMD EPYC), summing to 41 s.", "Its runs, timed or not, include those on the perfect crystal, and any on an element, but not those behind its hull of competing phases."]}}